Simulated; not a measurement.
{"formula": "ZrS4Cl6", "space_group": "P-1", "property": "band gap", "method": {"name": "HSE06, without phonons or spin–orbit coupling, but for the values that name the coupling", "program": "dft", "known_error": ""}, "notes": ["HSE06's band edges were sought on its k-mesh, at points where the ground state's bands lie at or near their edges, and where its own levels pointed to a narrower gap. So a place that symmetry doesn't fix is usually taken from those bands, and is only rough.", "Coordinates of k are in the reciprocal axes of the conventional cell."], "values": {"band_gap_eV": 2.2, "gap_type": "indirect, but nearly direct", "valence_top_at": "near k = (0.29, 0.31, −0.31)", "conduction_bottom_at": "zone-boundary point k = (0.5, 0.5, 0)", "least_direct_gap_eV": 2.21, "least_direct_gap_at": "zone-boundary point k = (0.5, 0.5, 0)", "band_gap_with_spin_orbit_eV": 2.2}, "structure": {"cell": {"a": 6.996, "b": 7.045, "c": 7.594, "alpha": 61.96, "beta": 67.53, "gamma": 60.32}, "sites": [["Zr", "1a", 0, 0, 0], ["S", "2i", 0.3424, 0.433, 0.6802], ["S", "2i", 0.3904, 0.7344, 0.4991], ["Cl", "2i", 0.028, 0.1714, 0.2073], ["Cl", "2i", 0.1354, 0.6111, 0.2478], ["Cl", "2i", 0.3981, 0.9427, 0.8275]], "relaxed_in": "r²SCAN+rVV10", "starting_structure": "a calculated one from the Open Quantum Materials Database"}, "ground_state": {"method": "r²SCAN+rVV10", "program": "dft", "energy_above_hull_meV_per_atom": 1, "band_gap_eV": 1.57, "magnetic_order": "none"}, "notes_on_the_results": {"notes": ["At their nearest, the two edges' k-points lie 0.27 Å⁻¹ apart.", "Spin–orbit coupling doesn't change the gap in r²SCAN on this structure, and so is taken not to change HSE06's."]}, "run_times": {"this_property": ["HSE06 single point with band energies (11 atoms, 48 k-points, bands at 6 k-points): 19 s on 16 vCPUs (Intel Xeon).", "r²SCAN single point (11 atoms, 48 k-points): 13 s on 4 vCPUs (Intel Xeon).", "r²SCAN single point (11 atoms, 180 k-points): 10 s on 16 vCPUs (Intel Xeon).", "r²SCAN single point with band energies (11 atoms, 48 k-points, bands at 125 k-points): 14 s on 16 vCPUs (Intel Xeon).", "r²SCAN single point with band energies, 2 runs (11 atoms, 48 k-points): 13 s (bands at 15 k-points) and 17 s (bands at 39 k-points) on 4 vCPUs (Intel Xeon).", "r²SCAN+SOC single point with band energies (11 atoms, 48 k-points, with a search for the band edges over many further k-points): 22 s on 16 vCPUs (Intel Xeon).", "Together these used 20 vCPU-minutes.", "Of these, the runs added for a study of the band edges with spin–orbit coupling (methods run: r²SCAN, r²SCAN+SOC) used 15 vCPU-minutes.", "A calculation may also rest on runs that weren't added for it."]}}